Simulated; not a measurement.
{"series": "recombinative desorption, as the site's atoms change (reaction: Br* + H* → HBr(g); crystal: Si; face: (001)-2×1 with rebonded SB steps; cover of the other sites: none; site: the two atoms of the upper terrace's last dimer)", "what_changes": "the site's atoms", "about": "These values are gathered from the members' own records, and the series may have further members that aren't given here. A pair of members is compared in the methods that have both. The methods disagree on it if two put it in opposite orders, each by more than any stated margin, and it's otherwise too close to tell if one is within that margin. Signs are counted likewise. A percentage is null where the mean size is within the margin. Agreement between methods doesn't show that they're right.", "quantities": [{"quantity": "the largest rise on the whole way from the reactants to the products, any desorption included, in eV", "methods_and_checks": ["Plane-wave PAW DFT on slabs in the DFT code, with no zero-point terms. A learned potential proposed the structures, r²SCAN+rVV10 converged them, and any other method is a single point on those. This sort of step missed our check against measurements. Against 6 measured barriers to the desorption of H₂ from Si, Ge and diamond, and of HCl and HBr from Ge, with zero-point terms added and the lowest of our mechanisms for each, r²SCAN+rVV10 was off by 0.33 eV on average (15% of their mean size), and too high in 4. On the same structures the error was 0.34 eV (15%) in HSE06-D3(BJ), 0.43 eV (19%) in rev-vdW-DF2, 0.49 eV (21%) in RPBE. Of 8 differences over 0.3 eV between those cases, r²SCAN+rVV10 had the right sign in 8, and was off by 0.63 eV (39%) on average. Most of the references rest on desorption peaks with an assumed prefactor, and are uncertain by about 15%. The largest misses, on diamond, are each for one mechanism. RPBE has no dispersion term, so can put a state that dispersion binds, as it does a large adsorbed molecule, far too high. The methods' agreement is therefore also counted without it."], "members": [{"member": "at the two atoms of the upper terrace's last dimer (Ge–Br and Ge–H)", "note": "No saddle was found. Its own record lists a doubt.", "r²SCAN+rVV10": 2.12, "HSE06-D3(BJ)": 2.1, "rev-vdW-DF2": 1.78, "RPBE": 1.48}, {"member": "at the two atoms of the upper terrace's last dimer (Si–Br and Ge–H)", "note": "No saddle was found. Its own record lists a doubt.", "r²SCAN+rVV10": 2.46, "HSE06-D3(BJ)": 2.48, "rev-vdW-DF2": 2.13, "RPBE": 2.07}, {"member": "at the two atoms of the upper terrace's last dimer (Si–Br and Si–H)", "note": "No saddle was found. Its own record lists a doubt.", "r²SCAN+rVV10": 2.87, "HSE06-D3(BJ)": 2.89, "rev-vdW-DF2": 2.62, "RPBE": 2.34}], "agreement": {"margin": 0.03, "all methods but RPBE": {"on_each_member's_sign": {"agree": 3, "disagree": 0}, "on_each_pair's_order": {"agree": 3, "disagree": 0}}, "all methods": {"on_each_member's_sign": {"agree": 3, "disagree": 0}, "on_each_pair's_order": {"agree": 3, "disagree": 0}}, "HSE06-D3(BJ) against r²SCAN+rVV10": {"on_each_member's_sign": {"agree": 3, "disagree": 0}, "on_each_pair's_order": {"agree": 3, "disagree": 0}, "mean_difference": 0.00667, "mean_absolute_difference_as_percent_of_the_mean_size": 0.8, "mean_absolute_difference_in_changes_between_members_as_percent_of_their_mean_size": 5.3}, "rev-vdW-DF2 against r²SCAN+rVV10": {"on_each_member's_sign": {"agree": 3, "disagree": 0}, "on_each_pair's_order": {"agree": 3, "disagree": 0}, "mean_difference": -0.307, "mean_absolute_difference_as_percent_of_the_mean_size": 12.3, "mean_absolute_difference_in_changes_between_members_as_percent_of_their_mean_size": 12.0}, "RPBE against r²SCAN+rVV10": {"on_each_member's_sign": {"agree": 3, "disagree": 0}, "on_each_pair's_order": {"agree": 3, "disagree": 0}, "mean_difference": -0.52, "mean_absolute_difference_as_percent_of_the_mean_size": 20.9, "mean_absolute_difference_in_changes_between_members_as_percent_of_their_mean_size": 33.3}}}, {"quantity": "the reaction energy, in eV", "methods_and_checks": ["Plane-wave PAW DFT on slabs in the DFT code, with no zero-point terms. A learned potential proposed the structures, r²SCAN+rVV10 converged them, and any other method is a single point on those. This sort of step missed our check against measurements. Against 6 measured barriers to the desorption of H₂ from Si, Ge and diamond, and of HCl and HBr from Ge, with zero-point terms added and the lowest of our mechanisms for each, r²SCAN+rVV10 was off by 0.33 eV on average (15% of their mean size), and too high in 4. On the same structures the error was 0.34 eV (15%) in HSE06-D3(BJ), 0.43 eV (19%) in rev-vdW-DF2, 0.49 eV (21%) in RPBE. Of 8 differences over 0.3 eV between those cases, r²SCAN+rVV10 had the right sign in 8, and was off by 0.63 eV (39%) on average. Most of the references rest on desorption peaks with an assumed prefactor, and are uncertain by about 15%. The largest misses, on diamond, are each for one mechanism. RPBE has no dispersion term, so can put a state that dispersion binds, as it does a large adsorbed molecule, far too high. The methods' agreement is therefore also counted without it."], "members": [{"member": "at the two atoms of the upper terrace's last dimer (Ge–Br and Ge–H)", "note": "Its own record lists a doubt.", "r²SCAN+rVV10": 2.12, "HSE06-D3(BJ)": 2.1, "rev-vdW-DF2": 1.78, "RPBE": 1.48}, {"member": "at the two atoms of the upper terrace's last dimer (Si–Br and Ge–H)", "note": "Its own record lists a doubt.", "r²SCAN+rVV10": 2.46, "HSE06-D3(BJ)": 2.48, "rev-vdW-DF2": 2.13, "RPBE": 1.84}, {"member": "at the two atoms of the upper terrace's last dimer (Si–Br and Si–H)", "note": "Its own record lists a doubt.", "r²SCAN+rVV10": 2.87, "HSE06-D3(BJ)": 2.89, "rev-vdW-DF2": 2.62, "RPBE": 2.34}], "agreement": {"margin": 0.03, "all methods but RPBE": {"on_each_member's_sign": {"agree": 3, "disagree": 0}, "on_each_pair's_order": {"agree": 3, "disagree": 0}}, "all methods": {"on_each_member's_sign": {"agree": 3, "disagree": 0}, "on_each_pair's_order": {"agree": 3, "disagree": 0}}, "HSE06-D3(BJ) against r²SCAN+rVV10": {"on_each_member's_sign": {"agree": 3, "disagree": 0}, "on_each_pair's_order": {"agree": 3, "disagree": 0}, "mean_difference": 0.00667, "mean_absolute_difference_as_percent_of_the_mean_size": 0.8, "mean_absolute_difference_in_changes_between_members_as_percent_of_their_mean_size": 5.3}, "rev-vdW-DF2 against r²SCAN+rVV10": {"on_each_member's_sign": {"agree": 3, "disagree": 0}, "on_each_pair's_order": {"agree": 3, "disagree": 0}, "mean_difference": -0.307, "mean_absolute_difference_as_percent_of_the_mean_size": 12.3, "mean_absolute_difference_in_changes_between_members_as_percent_of_their_mean_size": 12.0}, "RPBE against r²SCAN+rVV10": {"on_each_member's_sign": {"agree": 3, "disagree": 0}, "on_each_pair's_order": {"agree": 3, "disagree": 0}, "mean_difference": -0.597, "mean_absolute_difference_as_percent_of_the_mean_size": 24.0, "mean_absolute_difference_in_changes_between_members_as_percent_of_their_mean_size": 14.7}}}]}